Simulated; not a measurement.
{"formula": "Rb2CuBrCl3", "space_group": "Aea2", "property": "Bader charges", "method": {"name": "r²SCAN+U+rVV10 (U = 3 eV on Cu), with Bader's analysis of the density", "program": "our DFT code", "known_error": "In our tests on over 100 crystals, our DFT code's and VASP's mean charges of an element differed by 0.01 e in the median, and by about 0.3 e at most, in perchlorates, where our DFT code's match a calculation with all the electrons."}, "notes": ["A Bader charge is not an oxidation state: in a salt it's usually smaller, and in an alloy it also counts how the atoms share the space.", "Our own script averages the atoms' charges, and gives any maximum of the density on a bond between two like atoms of a non-metal or metalloid to those atoms.", "The remaining notes are on the crystal's structure and ground state.", "In our tests on five chlorides and bromides, the gap in r²SCAN with a U was up to 1.5 eV too narrow.", "r²SCAN+U+rVV10 can choose the wrong magnetic order, or give one to a crystal that really has none."], "caution": "The crystal's structure or ground state is in some doubt; see the notes after the results.", "structure": {"cell": {"a": 7.103, "b": 7.103, "c": 15.915}, "sites": [["Rb", "4a", 0, 0, 0], ["Rb", "4a", 0, 0, 0.2733], ["Cu", "4a", 0, 0, 0.6308], ["Br", "4a", 0, 0, 0.79], ["Cl", "4a", 0, 0, 0.4827], ["Cl", "8b", 0.2251, 0.2251, 0.6336]], "relaxed_in": "r²SCAN+U+rVV10 (U = 3 eV on Cu)", "starting_structure": "a calculated one from the Materials Project"}, "values": {"mean_charges_e": {"Rb": 0.86, "Cu": 0.97, "Br": -0.66, "Cl": -0.68}, "mean_basin_volumes_Å3": {"Rb": 27.8, "Cu": 11.0, "Br": 40.9, "Cl": 29.6}}, "ground_state": {"method": "r²SCAN+U+rVV10", "program": "our DFT code", "energy_above_hull_meV_per_atom": 2, "magnetic_order": "ferromagnetic", "kind_of_order_is_decided_in_this_method": false}, "notes_on_the_results": {"notes": ["The basins leave out 2% of the cell, where the density is under 0.001 electrons per bohr³.", "The remaining notes are on the crystal's structure and ground state.", "The magnetic order is undecided, since the lowest states are too close to rank with confidence."]}, "run_times": {"this_property": ["Our DFT code, r²SCAN+U+rVV10 single point with Bader charges (14 atoms, 120 k-points, spin-polarised): 33 s on 16 vCPUs (AMD EPYC)."]}}